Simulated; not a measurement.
{"formula": "Rb2MoCl6", "space_group": "R-3m", "property": "altermagnetism and spin splitting", "method": {"name": "r²SCAN+U+rVV10 (U = 2.7 eV on Mo)", "program": "dft", "known_error": "Its classing of a given order agreed with a second analysis for all 137 antiferromagnets in our tests, so it is as sure as the calculated order and structure."}, "notes": ["These values belong to the calculated collinear order, which may well not be the real one, and another order would have others.", "The remaining notes are on the crystal's structure and ground state.", "r²SCAN+U+rVV10 can choose the wrong magnetic order, or give one to a crystal that really has none.", "With a U, an order of the d orbitals can distort a crystal far more than it really does."], "caution": "The crystal's structure or ground state is in some doubt; see the notes after the results.", "values": {"is_altermagnet": false, "largest_spin_moment_within_a_sphere_μB": 1.44}, "structure": {"cell": {"a": 7.001, "c": 17.233}, "sites": [["Rb", "6c", 0, 0, 0.2499], ["Mo", "3a", 0, 0, 0], ["Cl", "18h", 0.161, 0.839, 0.0807]], "relaxed_in": "r²SCAN+U+rVV10 (U = 2.7 eV on Mo)", "starting_structure": "a calculated one, made by putting other elements into a structure from the Materials Project or the Crystallography Open Database and relaxing it with the learned potential PET-OMat"}, "ground_state": {"method": "r²SCAN+U+rVV10", "program": "dft", "energy_above_hull_meV_per_atom": 0, "magnetic_order": "antiferromagnetic", "kind_of_order_is_decided_in_this_method": false}, "notes_on_the_results": {"notes": ["In the calculated order, spins are opposed in 2/3 of the Mo–Mo pairs at 7.00 Å and in 1/3 at 7.02 Å. The real crystal's pattern can be another.", "It isn't an altermagnet, since a translation takes one spin's atoms to the other's, which makes the two spins' bands the same at every k-point. None of the orders that were searched is one.", "The remaining notes are on the crystal's structure and ground state.", "The crystal's structure is within 0.1 Å of space group Fm-3m.", "The crystal's relaxation began in space group Fm-3m with 9 atoms in the primitive cell, and didn't keep that symmetry.", "The magnetic order is undecided, since the lowest states are too close to rank with confidence. The spins lie 7.0 Å or more apart and hardly couple, so they would be paramagnetic at all but the lowest temperatures.", "The gap depends on the order: in r²SCAN+U+rVV10 and on the same k-points, another state, with a net moment of 2.0 μB per formula unit, has a gap that is 0.24 eV narrower.", "The gap in r²SCAN+U+rVV10 may be too narrow, but a U on Mo or W can also open a gap in a crystal that is really a metal."]}}